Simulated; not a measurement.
{"material": "amorphous Si₁₅Ge₆Se₅₄Te₂₅", "family": "infrared chalcogenide glasses", "design": {"base": "Se", "second": "Ge", "second_percent": 6, "third": "Si", "third_percent": 15, "fourth": "Te", "fourth_percent": 25}, "nominal_atomic_percent": {"Ge": 6.0, "Se": 54.0, "Si": 15.0, "Te": 25.0}, "method": "One cell of this glass, which learned potentials quenched from the melt and DFT then relaxed. One cell's values scatter about the glass's. The melts were cooled under a load, which was chosen to bring six trial glasses near their measured densities. So fast a quench leaves more disorder than a real glass has, and the composition may really crystallise or unmix. VASP then calculated the cells in r²SCAN+rVV10 at one k-point, without spin. A cell counts as relaxed if no force is over 0.15 eV/Å. A learned potential proposes how the ions follow a strain or a field, and directions in which it slides are pinned. That can leave one cell's modulus a fifth too high. The moduli are Voigt's averages, an upper bound. Neighbours are counted within 0.4 Å of the sum of their covalent radii but not across four-membered rings, and their means are over the atoms. The mean bond length averages each kind of bond's median. The formation energy is from the elements' crystals and molecules, whose runs had their own cutoff and k-meshes, with no correction. The electrons' responses are plain r²SCAN's. The spectrum is of independent electrons on a finer mesh, with the empty bands raised by HSE06's shift. Tauc's line is fitted where α is 100,000 to 400,000 per cm. The index is at 1550 nm, from that spectrum alone. The index leaves out the defects' absorption, below the Tauc gap or under 0.25 eV in r²SCAN. A nearly gapless cell's index can be a fifth from the others'.", "check_against_measurements": {"summary": "Against measurements on chalcogenide films and glasses, this method's mean error, and its root-mean-square error in a change, were: density 3% low and 4% (32 cases, and 1 with no value); Young's modulus 14% low and 20% (32 cases); index 7% high and 11% (18 cases); dielectric constant κ 4% high and 24% (8 cases, and 2 with no value); Tauc gap 22% low and 29% (27 cases). Over amorphous materials of all sorts, they were 1% high and 2% for 50 bond lengths, and 1% high and 13% for 53 coordination numbers. Between like materials the Tauc gap did no better than predicting no change. There were too few cases to judge dielectric constant κ. No formation energy or thermal conductivity was compared.", "properties": {"density": {"bar": "met", "least_change_taken_as_resolved": "10%"}, "Young's modulus": {"bar": "missed, with an error in a change of 20%, against a bar of 13% and 44% for predicting no change", "least_change_taken_as_resolved": "22%"}, "refractive index": {"bar": "missed, with an error in a change of 11%, against a bar of 3.5% and 22% for predicting no change", "least_change_taken_as_resolved": "13%"}, "mean bond length": {"bar": "missed, with an error in a change of 2.7% among films, against a bar of 2% and 22% for predicting no change", "least_change_taken_as_resolved": "4%"}, "mean coordination number": {"bar": "missed, with an error in a change of 13% (15% among films), against a bar of 10% and 69% for predicting no change", "least_change_taken_as_resolved": "17%"}}, "failed": {"Tauc gap, between like materials": "an error in a change of 29%, against a bar of 9% and 24% for predicting no change"}}, "atoms_in_the_cell": {"Ge": 6, "Se": 54, "Si": 15, "Te": 25}, "density_g_per_cm3": 4.347, "youngs_modulus_gpa": 14.797, "mean_coordination": 2.46, "mean_bond_length_angstrom": 2.431, "formation_energy_ev_per_atom": -0.176, "refractive_index": 2.79, "tauc_gap_ev": 1.147, "bulk_modulus_gpa": 11.656, "shear_modulus_gpa": 5.742, "hse06_gap_between_levels_at_gamma_ev": 0.927, "failures": ["It gave no response to a field. The electrons didn't reach self-consistency."], "structure_from_the_learned_potential": {"cubic_cell_side_angstrom": 14.718, "positions_angstrom": {"Ge": [[0.248, 9.495, 7.055], [10.56, 10.495, 10.77], [4.473, 11.268, 13.199], [4.781, 5.435, 13.111], [10.129, 3.033, 9.052], [3.176, 8.988, 4.994]], "Se": [[6.359, 4.216, 14.385], [8.705, 4.956, 3.849], [14.703, 4.138, 12.692], [9.235, 1.017, 9.971], [5.357, 9.669, 4.281], [3.865, 13.453, 13.786], [2.854, 9.766, 12.38], [3.992, 7.199, 6.347], [12.182, 2.551, 7.928], [2.238, 10.64, 6.474], [7.772, 7.585, 6.731], [6.093, 11.796, 11.562], [1.605, 1.301, 10.688], [2.685, 7.431, 9.888], [8.614, 9.239, 10.09], [1.947, 4.373, 8.375], [3.87, 1.559, 7.813], [9.461, 10.785, 6.49], [8.434, 3.826, 7.563], [10.649, 4.396, 10.881], [13.276, 3.537, 1.06], [6.555, 5.421, 4.618], [0.126, 9.747, 9.396], [3.161, 6.582, 14.467], [6.609, 13.583, 8.043], [2.907, 12.957, 9.544], [5.387, 0.876, 11.015], [0.939, 5.255, 3.695], [0.816, 0.757, 14.352], [5.661, 5.756, 8.885], [5.835, 7.363, 12.242], [14.48, 13.937, 8.062], [8.261, 12.907, 3.646], [11.836, 11.626, 9.122], [1.587, 8.76, 3.27], [6.328, 13.301, 2.338], [3.674, 4.022, 11.56], [6.297, 1.231, 4.988], [14.425, 7.192, 0.373], [9.197, 9.487, 13.683], [6.812, 3.692, 9.286], [13.836, 6.184, 10.043], [3.419, 0.414, 2.396], [14.376, 0.306, 3.204], [11.465, 5.98, 13.58], [14.503, 12.761, 11.679], [13.186, 10.608, 5.861], [0.404, 7.157, 6.615], [12.37, 1.078, 12.887], [12.124, 8.944, 11.718], [5.186, 9.888, 0.29], [3.996, 13.337, 5.521], [5.904, 10.204, 7.922], [11.608, 8.053, 8.017]], "Si": [[4.253, 8.376, 13.565], [5.716, 13.867, 12.467], [3.521, 0.429, 9.778], [11.503, 10.23, 7.372], [13.537, 5.337, 14.265], [5.009, 14.437, 3.802], [5.268, 0.116, 6.691], [5.789, 8.61, 6.285], [13.969, 2.35, 13.904], [0.985, 6.417, 8.727], [8.099, 9.554, 7.907], [13.894, 14.163, 13.404], [0.892, 13.957, 10.054], [13.08, 8.316, 9.76], [3.559, 5.333, 9.704]], "Te": [[5.063, 6.08, 2.629], [11.592, 7.981, 0.732], [10.021, 7.19, 4.384], [8.756, 12.026, 14.471], [12.222, 0.123, 8.885], [4.098, 3.47, 2.86], [0.777, 11.374, 0.444], [5.105, 2.064, 0.625], [11.157, 10.232, 2.968], [0.95, 1.46, 5.125], [1.28, 11.365, 3.124], [9.025, 14.347, 7.827], [9.901, 12.685, 11.98], [9.955, 3.665, 0.16], [12.944, 12.452, 0.286], [8.566, 3.867, 12.405], [12.215, 6.428, 3.0], [14.255, 3.733, 5.288], [7.692, 0.159, 13.617], [8.473, 10.478, 2.618], [8.95, 1.469, 1.745], [1.495, 3.742, 1.773], [12.096, 14.438, 4.187], [10.604, 2.016, 3.896], [8.682, 7.794, 0.797]]}}, "structure_relaxed_by_dft": {"cubic_cell_side_angstrom": 14.698, "positions_angstrom": {"Ge": [[0.224, 9.511, 7.051], [10.635, 10.458, 10.926], [4.39, 11.288, 13.178], [4.74, 5.442, 13.033], [10.127, 2.989, 9.028], [3.151, 8.961, 5.056]], "Se": [[6.284, 4.238, 14.357], [8.775, 5.17, 3.499], [14.604, 4.066, 12.644], [9.326, 0.948, 10.015], [5.326, 9.752, 4.418], [3.929, 13.52, 13.757], [2.779, 9.837, 12.212], [4.01, 7.127, 6.317], [12.224, 2.612, 7.944], [2.232, 10.643, 6.519], [7.822, 7.563, 6.733], [6.144, 11.697, 11.638], [1.717, 1.317, 10.641], [2.665, 7.388, 9.832], [8.698, 9.197, 10.15], [1.948, 4.352, 8.26], [3.985, 1.575, 7.793], [9.457, 10.786, 6.575], [8.368, 3.632, 7.512], [10.495, 4.489, 10.784], [13.28, 3.561, 1.12], [6.664, 5.514, 4.457], [0.135, 9.719, 9.401], [3.039, 6.547, 14.341], [6.645, 13.473, 7.936], [3.001, 12.936, 9.52], [5.547, 0.806, 10.944], [0.877, 5.394, 3.697], [0.94, 0.826, 14.317], [5.659, 5.741, 8.797], [5.696, 7.416, 12.128], [14.534, 13.906, 8.024], [7.847, 12.616, 3.862], [11.842, 11.644, 9.248], [1.558, 8.76, 3.334], [6.123, 13.147, 2.317], [3.721, 3.97, 11.459], [6.343, 1.153, 4.906], [14.362, 7.23, 0.199], [8.615, 9.335, 13.569], [6.807, 3.698, 9.291], [13.821, 6.106, 9.979], [3.314, 0.584, 2.459], [14.31, 0.366, 3.334], [11.373, 5.855, 13.577], [14.595, 12.785, 11.651], [13.117, 10.638, 5.89], [0.372, 7.188, 6.564], [12.343, 0.973, 13.078], [12.242, 8.872, 11.782], [4.89, 9.841, 0.322], [3.937, 13.348, 5.513], [5.903, 10.047, 8.092], [11.595, 8.072, 8.073]], "Si": [[4.076, 8.377, 13.449], [5.808, 13.818, 12.449], [3.636, 0.426, 9.748], [11.497, 10.271, 7.476], [13.496, 5.291, 14.226], [4.917, 14.426, 3.754], [5.315, 0.091, 6.64], [5.801, 8.567, 6.341], [13.955, 2.33, 13.969], [0.975, 6.383, 8.65], [8.12, 9.497, 7.981], [14.044, 14.168, 13.39], [0.987, 13.958, 9.994], [13.103, 8.259, 9.783], [3.564, 5.296, 9.613]], "Te": [[5.061, 6.196, 2.561], [11.528, 7.97, 0.474], [10.229, 7.12, 4.49], [8.965, 11.776, 14.639], [12.272, 0.146, 8.857], [4.128, 3.594, 2.895], [1.077, 11.215, 0.453], [4.916, 2.162, 0.607], [10.835, 10.857, 2.102], [0.781, 1.636, 5.243], [1.492, 11.364, 3.16], [9.068, 14.262, 7.879], [9.805, 12.683, 12.13], [9.926, 3.497, 0.106], [13.285, 12.408, 0.329], [8.502, 3.848, 12.364], [12.363, 6.754, 2.879], [14.077, 3.914, 5.286], [7.827, 0.001, 13.629], [8.301, 10.236, 2.906], [8.944, 1.317, 1.778], [1.499, 3.827, 1.847], [12.052, 14.447, 4.335], [10.492, 1.972, 3.973], [8.622, 7.657, 0.748]]}}, "run_times": ["melt and quench on a learned NEP in LAMMPS, and an anneal on PET-MAD-S 1.6, 6 runs (100 atoms): 1,095 to 1,181 s each on 4 vCPUs (AMD EPYC).", "r²SCAN+rVV10 relaxation in VASP, 6 runs (100 atoms): 438 to 1,937 s each on 16 vCPUs (AMD EPYC, Intel Xeon).", "r²SCAN response to a field in VASP, 3 runs (100 atoms): 1,223 to 3,014 s each on 16 vCPUs (AMD EPYC, Intel Xeon).", "r²SCAN+rVV10 force constants in VASP, 3 runs (100 atoms): 617 to 791 s each on 16 vCPUs (AMD EPYC, Intel Xeon).", "r²SCAN+rVV10 elastic constants in VASP, 6 runs (100 atoms): 913 to 1,259 s each on 16 vCPUs (AMD EPYC, Intel Xeon).", "HSE06 levels in VASP, 4 runs (100 atoms): 182 to 237 s each on 16 vCPUs (AMD EPYC, Intel Xeon).", "r²SCAN optical spectrum in VASP, 4 runs (100 atoms): 420 to 2,077 s each on 16 vCPUs (AMD EPYC, Intel Xeon).", "r²SCAN response to a field in VASP, with no result: 4,688 s on 16 vCPUs (AMD EPYC)."]}